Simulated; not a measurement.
{"formula": "HfNiPt2", "space_group": "P4/mmm", "property": "relaxed structure and formation energy", "method": {"name": "r²SCAN", "program": "our DFT code", "known_error": "On alloys and other crystals with few anions or none in our tests, it missed measured formation enthalpies by 0.05 eV per atom and volumes by 1.5% on average. Its competing phases and elements may have used any of our builds. Put on one zero, their energies agreed within 0.13 meV per atom in nine of ten, but about one magnetic run in fifty ended in another state."}, "notes": ["A learned potential took the relaxation's first steps, and DFT finished it. No distortion of lower symmetry was looked for, except any that an order of spins or orbitals brings, so the crystal may be unstable against one.", "The hull is built from a list of measured and predicted phases of these elements, in the same method. Most of those were relaxed by a learned potential and then loosely by DFT, which in a few left the potential's cell as it was.", "In our tests the cohesive energies of 22 transition metals missed by 0.4 eV per atom on average, and a compound carries its elements' errors in proportion.", "The states at the Fermi level are averaged over about 0.1 eV.", "The formation energy is relative to hcp Hf, ferromagnetic fcc Ni and fcc Pt.", "Our list of phases has no other structure of this formula, so none was compared."], "values": {"formation_energy_eV_per_atom": -0.962, "energy_above_hull_meV_per_atom": 0, "cohesive_energy_eV_per_atom": 6.56, "band_gap_eV": 0.0, "states_at_fermi_level_per_eV_per_atom": 0.11, "unenhanced_sommerfeld_coefficient_mJ_per_K2_per_mol_of_atoms": 0.25, "density_g_per_cm3": 17.33, "volume_Å3_per_atom": 15.03, "magnetic_order": "none", "formation_energy_with_spin_orbit_eV_per_atom": -0.95, "band_gap_with_spin_orbit_eV": 0.0, "states_at_fermi_level_with_spin_orbit_per_eV_per_atom": null, "dimensions_of_bonding": 3, "is_polar": false, "nearest_neighbours_Å": {"Hf–Pt": 2.76, "Ni–Pt": 2.76}, "neighbours": {"Hf": "8 Pt at 2.76 Å and 4 Ni at 2.78 Å [cuboctahedron]", "Ni": "8 Pt at 2.76 Å and 4 Hf at 2.78 Å [cuboctahedron]", "Pt": "4 Hf at 2.76 Å, 4 Ni at 2.76 Å and 4 Pt at 2.78 Å [cuboctahedron]"}, "shortest_distances_of_other_pairs_Å": {"Hf–Hf": 3.88, "Ni–Ni": 3.88}, "lowest_mixture_of_other_formulas": [{"formula": "Hf2NiPt5", "space_group": "Pbam", "share_of_atoms": 0.667, "formation_energy_eV_per_atom": -1.053, "structure_is_from": "Alexandria"}, {"formula": "HfNi2Pt", "space_group": "Cmcm", "share_of_atoms": 0.333, "formation_energy_eV_per_atom": -0.748, "structure_is_by_analogy": true}], "energy_above_that_mixture_meV_per_atom": -10}, "structure": {"cell": {"a": 3.936, "c": 3.88}, "sites": [["Hf", "1a", 0, 0, 0], ["Ni", "1c", 0.5, 0.5, 0], ["Pt", "2e", 0, 0.5, 0.5]], "relaxed_in": "r²SCAN", "before_relaxation": {"source": "a calculated one from the Open Quantum Materials Database", "space_group": "P4/mmm", "cell": {"a": 3.963, "c": 3.896}, "sites": [["Hf", "1a", 0, 0, 0], ["Ni", "1c", 0.5, 0.5, 0], ["Pt", "2e", 0, 0.5, 0.5]]}}, "notes_on_the_results": {"notes": ["The values with spin–orbit coupling rest on a further run, with no atom moved. All the others leave it out. In our tests on six compounds, our DFT code and VASP differed by 0.01 eV per atom on average in the coupling's effect on the formation energy. The states vary steeply with energy near the Fermi level, so their average can be far from the density at that level itself.", "The relaxed crystal is itself among the listed phases, one from OQMD.", "No lower state came from starting with parallel spins."]}, "run_times": {"relaxation_and_ground_state": ["The learned potential PET-OMat, first guess at the structure, which DFT may not use (4 atoms): 10 s on 4 vCPUs (AMD EPYC).", "Our DFT code, r²SCAN single point, 4 runs (4 atoms): from 7 s (128 k-points, spin-polarised) to 9 s (588 k-points, spin-polarised, light settings) on 4 vCPUs (AMD EPYC), summing to 32 s.", "Our DFT code, r²SCAN relaxation (4 atoms, 588 k-points, 4 steps): 12 s on 4 vCPUs (AMD EPYC).", "Our DFT code, r²SCAN relaxation (4 atoms, 3,528 k-points, 4 steps): 10 s on 16 vCPUs (AMD EPYC).", "Our DFT code, r²SCAN single point with band energies (4 atoms, 686 k-points, bands at 326 k-points): 13 s on 4 vCPUs (AMD EPYC).", "Our DFT code, r²SCAN single point with density of states (4 atoms, 2,304 k-points): 16 s on 4 vCPUs (AMD EPYC).", "Our DFT code, r²SCAN+SOC single point with density of states (4 atoms, 2,304 k-points): 22 s on 16 vCPUs (AMD EPYC).", "Together these used 14 vCPU-minutes."]}}